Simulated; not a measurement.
{"formula": "Yb5Si4", "space_group": "Pnma", "property": "electric field gradients and quadrupole couplings", "method": {"name": "r²SCAN", "program": "dft", "known_error": "In our tests on 74 crystals, none a known magnet or with a U, 83 quadrupole couplings lay typically 10% from the measured ones, but small ones can be far off, and in four salts with nearly degenerate d orbitals Fe's Mössbauer splittings were mostly 1.6 to 3 times too large."}, "notes": ["The gradients are for atoms at rest. Vzz is the tensor's principal value of largest size. A site's number counts its element's sites in the structure's order.", "Spin–orbit coupling is left out, which can move the gradients at and beside Yb. In our tests it moved some heavy elements' by next to nothing, and Bi's in Bi₂Se₃ by over half.", "The gradients are those of the magnetic state, whose order, uneven filling of the orbitals or slight distortion can give a site a gradient or an asymmetry that the structure's symmetry forbids. Where it makes a site's atoms differ, the largest is given.", "The remaining notes are on the crystal's structure and ground state.", "r²SCAN binds trivalent Yb too weakly, by about 0.6 eV for each Yb atom beyond its usual error, and divalent YbCl₂ by 0.4, in our tests against measurement. It also puts Yb's filled 4f levels too high, which narrows the gap of a compound of divalent Yb or closes it."], "caution": "Some of these results are doubtful; see the notes after them.", "values": {"sites": {"Yb1": {"Vzz_1e21_V_per_m2": null}, "Yb2": {"Vzz_1e21_V_per_m2": null}, "Yb3": {"Vzz_1e21_V_per_m2": null}, "Si1": {"Vzz_1e21_V_per_m2": 2.64, "asymmetry": 0.43, "Vzz_axis": "at 18° to its shortest bond (to Si)"}, "Si2": {"Vzz_1e21_V_per_m2": 3.62, "asymmetry": 0.39, "Vzz_axis": "towards a neighbouring Si"}, "Si3": {"Vzz_1e21_V_per_m2": 3.37, "asymmetry": 0.82, "Vzz_axis": "towards a neighbouring Si"}}}, "structure": {"cell": {"a": 7.325, "b": 14.81, "c": 7.715}, "sites": [["Yb", "4c", 0.145, 0.25, 0.0109], ["Yb", "8d", 0.0292, 0.5966, 0.6858], ["Yb", "8d", 0.1839, 0.6219, 0.177], ["Si", "4c", 0.0221, 0.25, 0.6012], ["Si", "4c", 0.2547, 0.25, 0.3795], ["Si", "8d", 0.1439, 0.0401, 0.9719]], "relaxed_in": "r²SCAN", "starting_structure": "a measured one from the Crystallography Open Database"}, "ground_state": {"method": "r²SCAN", "program": "dft", "energy_above_hull_meV_per_atom": 0, "magnetic_order": "ferromagnetic", "kind_of_order_is_decided_in_this_method": false}, "notes_on_the_results": {"notes": ["In 10²¹ V/m², Vzz comes out as −5.05 (asymmetry 0.09) at Yb1, +10.5 (asymmetry 0.27) at Yb2 and −6.54 (asymmetry 0.64) at Yb3. That isn't given as a value, since the f shell may be partly filled, and this calculation can't be relied on for which of its orbitals are filled.", "By Löwdin's projections, Si1's p orbital along the axis of Vzz holds 0.89 electrons, and the two across it 1.08 each on average; Si2's p orbital along the axis of Vzz holds 0.85 electrons, and the two across it 1.11 each on average; Si3's p orbital along the axis of Vzz holds 0.87 electrons, and the two across it 1.09 each on average. These counts move charge from anions to cations, so they compare only between sites with like neighbours, and to about 0.03 electron. In our tests such counts followed large changes of a gradient, but not always those of about 10%.", "Where the asymmetry is near 1, Vzz's sign and axis say little.", "The remaining notes are on the crystal's structure and ground state.", "Learned potentials relaxed some other structures of this formula and put them higher, and DFT didn't calculate them, so one may still be lower.", "The magnetic order is undecided, since the lowest states are too close to rank with confidence. DFT often gives a metal weak moments that the real one lacks, so this one's may not be real.", "Spin–orbit coupling takes the ground state's density of states at the Fermi level from 2.20 to 3.74 per eV per atom. So large a change may come from a sharp peak, and is then unreliable.", "Spin–orbit coupling takes the ground state's largest spin moment from 0.37 to 0.24 μB."]}, "run_times": {"this_property": ["r²SCAN single point with electric field gradients (36 atoms, 144 k-points, spin-polarised): 20 min on 16 vCPUs (Intel Xeon).", "r²SCAN single point with electric field gradients (36 atoms, 64 k-points, spin-polarised): 29 min on 32 vCPUs (Intel Xeon).", "r²SCAN single point (36 atoms, 120 k-points, spin-polarised): 24 min on 16 vCPUs (Intel Xeon).", "Together these used 27 vCPU-hours."]}}